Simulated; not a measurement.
{"formula": "SrBi2O6", "space_group": "P-31m", "property": "relaxed structure and ground state", "method": {"name": "r²SCAN+rVV10", "program": "dft", "spin_orbit_shift_from": {"band gap": "r²SCAN+rVV10+SOC", "formation energy": "r²SCAN+rVV10+SOC"}, "in_general": "The crystal is relaxed with density functional theory in a plane-wave PAW code, using r²SCAN+rVV10, with spin. That is r²SCAN, a meta-GGA functional, with the nonlocal rVV10 term for dispersion forces. DFT starts from a learned potential's guess (PET-MAD or PET-OMat) where that lies near the starting structure, and from the starting structure too where the guess goes far. A few collinear magnetic orders are tried wherever a moment survives, and the relaxation keeps the starting symmetry unless such an order lowers it. All this is at 0 K, for perfectly ordered crystals, without zero-point energy, spin–orbit coupling or a Hubbard U."}, "structure": {"cell": {"a": 5.56, "c": 5.306}, "sites": [["Sr", "1a", 0, 0, 0], ["Bi", "2d", "1/3", "2/3", 0.5], ["O", "6k", 0.3705, 0, 0.2807]], "relaxed_in": "r²SCAN+rVV10", "starting_structure": "a measured one from the Crystallography Open Database", "before_relaxation": {"space_group": "P-31m", "cell": {"a": 5.541, "c": 5.34}, "sites": [["Sr", "1a", 0, 0, 0], ["Bi", "2d", "1/3", "2/3", 0.5], ["O", "6k", 0.3722, 0, 0.2764]]}}, "values": {"volume_Å3_per_atom": 15.78, "density_g_per_cm3": 7.03, "formation_energy_eV_per_atom": -1.548, "cohesive_energy_eV_per_atom": 4.23, "band_gap_eV": 1.77, "least_direct_gap_eV": 2.02, "formation_energy_with_spin_orbit_eV_per_atom": -1.449, "band_gap_with_spin_orbit_eV": 1.81, "magnetic_order": "none"}, "measured": ["Measured at an unlisted temperature: a = 5.541 Å and c = 5.340 Å (Kumada et al., Journal of Asian Ceramic Societies 2, 150, 2014; COD 1544910). The relaxed volume is 0.1% larger. In the measured cell, the relaxed fractional coordinates put every atom within 0.03 Å of its measured place."], "notes_on_the_results": {"notes": ["Relaxed SrBi₂O₆: space group P-31m, 9 atoms in the primitive cell, 15.78 Å³ per atom, 7.03 g/cm³", "Neighbours: Sr has 6 O at 2.54 Å [SrO₆ octahedron]. Bi has 6 O at 2.11 Å [BiO₆ octahedron, angles 81 to 95°]. O has 2 Bi at 2.11 Å (99° apart) and 1 Sr at 2.54 Å. The shortest Bi–Bi distance is 3.21 Å.", "Formation energy: −1.548 eV per atom, from fcc Sr (space group Fm-3m, ferromagnetic in r²SCAN+rVV10, unlike the real metal; the moments lower it by about 8 meV per atom), rhombohedral Bi (space group R-3m) and O₂ molecules.", "Magnetism: no moments survive from a start with parallel spins.", "Band gap (r²SCAN+rVV10): 1.77 eV, indirect, from a point near k = (0.33, 0.33, 0.24) to Γ. The least direct gap is 2.02 eV, at Γ. Here k is in the reciprocal axes of the conventional cell.", "Band gap in r²SCAN+rVV10, with spin–orbit coupling: 1.81 eV, against 1.77 eV without it. With it the least direct gap is 2.04 eV.", "In r²SCAN+rVV10 the coupling raises the formation energy by 0.099 eV per atom, to −1.449."]}, "run_times": {"this_calculation": ["r²SCAN+rVV10 single point, 3 runs (9 atoms): from 3 s (4×4×4 k-mesh) to 6 s (7×7×7 k-mesh) on 4 vCPUs (AMD EPYC), summing to 15 s.", "r²SCAN+rVV10 relaxation (9 atoms, 80 k-points, 6 steps): 7 s on 4 vCPUs (AMD EPYC).", "r²SCAN+rVV10 single point with band energies, 3 runs (9 atoms, 80 k-points): from 4 s (bands at 15 k-points) to 7 s (bands at 66 k-points) on 4 vCPUs (AMD EPYC), summing to 16 s.", "r²SCAN+rVV10+SOC single point with band energies (9 atoms, 4×4×4 k-mesh, bands at 11 k-points): 5 s on 16 vCPUs (AMD EPYC).", "Together these used 3.9 vCPU-minutes."]}}